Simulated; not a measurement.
{"formula": "Ge2TeS", "space_group": "P2_1/m", "property": "Seebeck coefficient against doping and temperature", "of": {"carriers": "holes"}, "method": {"name": "Boltzmann equation at a constant relaxation time, on r²SCAN's bands with spin–orbit coupling", "program": "The DFT code and BoltzTraP2 26.3.1", "known_error": "In our tests on 18 doped crystals with gaps under 1 eV in r²SCAN, it missed 76 measured coefficients by 24 μV/K in the median, and nine in ten by under 100. Our checks add no k-points between the lines that a note describes, so a value can occasionally be off by several times what they show, above all where many bands cross near an edge, as in a supercell."}, "notes": ["The undoped values hang on the gap, and the coefficient above all on the assumption that electrons and holes have the same relaxation time. At 300 K they hold only for a perfect crystal, since a real one's defects can outnumber so few carriers.", "Each mass is that of one parabolic band with as many holes and the same conductivity or Seebeck coefficient. Those are of the holes alone, and count the undoped crystal's own among them.", "The values without an axis are for grains of all orientations side by side. In so low a symmetry the axes are the conductivity's principal ones, which are found anew at each doping and temperature.", "While one sign of carrier conducts, the coefficient depends on how the relaxation time changes with energy, and not on its length. The second set of values has scattering in proportion to the density of states, which in doped crystals missed measurements by more, nearly always falling short, and sometimes had the wrong sign.", "The highest power factor is sought among the dopings of 10¹⁷ to 10²¹ per cm³ that give the coefficient the carriers' own sign, and leave the Fermi level within 0.5 eV of the gap.", "Doping only moves the Fermi level in the static crystal's bands, which is crude at 10²¹ per cm³. Phonon drag and polarons are left out, and whether the crystal can be so doped or so heated isn't calculated."], "caution": "Some of these results are doubtful; see the notes after them.", "values": {"net_doping_per_cm3": [1e+18, 1e+19, 1e+20, 1e+21], "seebeck_coefficient_microvolt_per_K": {"300 K": [388, 216, 149, 57], "600 K": [578, 406, 245, 96], "900 K": [226, 440, 297, 121]}, "seebeck_coefficient_with_scattering_by_density_of_states_microvolt_per_K": {"300 K": [296, 117, 4, 34], "600 K": [413, 234, 81, 59], "900 K": [160, 292, 155, 75]}, "seebeck_coefficient_by_axis_microvolt_per_K": {"best conducting": {"300 K": [398, 228, 165, 61], "600 K": [598, 427, 260, 101], "900 K": [238, 454, 308, 124]}, "second": {"300 K": [376, 200, 113, 47], "600 K": [542, 361, 205, 83], "900 K": [260, 414, 266, 110]}, "third": {"300 K": [371, 199, 133, 44], "600 K": [537, 374, 219, 78], "900 K": [59, 378, 272, 105]}}, "conductivity_over_relaxation_time_1e18_per_ohm_m_s": {"300 K": [0.15, 1.4, 12, 100], "600 K": [0.13, 1.2, 11, 96], "900 K": [0.46, 1.1, 10, 87]}, "conductivity_over_relaxation_time_by_axis_1e18_per_ohm_m_s": {"best conducting": {"300 K": [0.25, 2.4, 24, 240], "600 K": [0.25, 2.4, 24, 220], "900 K": [0.99, 2.5, 22, 200]}, "second": {"300 K": [0.15, 1.4, 9.9, 52], "600 K": [0.098, 0.93, 7.7, 48], "900 K": [0.27, 0.73, 6.2, 44]}, "third": {"300 K": [0.046, 0.42, 3.1, 20], "600 K": [0.032, 0.3, 2.6, 18], "900 K": [0.13, 0.26, 2.1, 16]}}, "undoped_seebeck_coefficient_microvolt_per_K": {"300 K": 314, "600 K": 192, "900 K": 137}, "undoped_seebeck_coefficient_with_scattering_by_density_of_states_microvolt_per_K": {"300 K": 614, "600 K": 201, "900 K": 98}, "undoped_seebeck_coefficient_by_axis_microvolt_per_K": {"best conducting": {"300 K": 109, "600 K": 149, "900 K": 148}, "second": {"300 K": 787, "600 K": 361, "900 K": 182}, "third": {"300 K": 442, "600 K": 122, "900 K": -28}}, "undoped_conductivity_over_relaxation_time_1e18_per_ohm_m_s": {"300 K": 3e-05, "600 K": 0.028, "900 K": 0.43}, "undoped_conductivity_over_relaxation_time_by_axis_1e18_per_ohm_m_s": {"best conducting": {"300 K": 5.8e-05, "600 K": 0.058, "900 K": 0.93}, "second": {"300 K": 2.3e-05, "600 K": 0.018, "900 K": 0.25}, "third": {"300 K": 9.1e-06, "600 K": 0.0081, "900 K": 0.12}}, "undoped_carriers_of_each_sign_per_cm3": {"300 K": 130000000000000.0, "600 K": 1.4e+17, "900 K": 2.5e+18}, "fermi_level_below_the_valence_band_top_eV": {"300 K": [-0.04, 0.03, 0.13, 0.29], "600 K": [-0.17, -0.05, 0.08, 0.27], "900 K": [-0.27, -0.17, 0.01, 0.25]}, "conductivity_mass_in_electron_masses": {"300 K": [0.19, 0.2, 0.23, 0.27], "600 K": [0.23, 0.23, 0.25, 0.29], "900 K": [0.27, 0.27, 0.28, 0.32]}, "seebeck_mass_in_electron_masses": {"300 K": [0.44, 0.51, 1.3, 1.9], "600 K": [1.1, 1.2, 1.5, 1.7], "900 K": [1.5, 1.5, 1.5, 1.5]}, "highest_power_factor_over_relaxation_time_1e10_W_per_m_K2_s": {"300 K": 46, "600 K": 110, "900 K": 140}, "doping_at_that_power_factor_per_cm3": {"300 K": 4e+20, "600 K": 5e+20, "900 K": 5e+20}, "seebeck_coefficient_at_that_power_factor_microvolt_per_K": {"300 K": 102, "600 K": 145, "900 K": 168}, "gap_of_these_bands_eV": 0.57}, "structure": {"cell": {"a": 5.981, "b": 4.016, "c": 8.498, "beta": 98.33}, "sites": [["Ge", "2e", 0.226, 0.25, 0.4589], ["Ge", "2e", 0.2253, 0.25, 0.9159], ["Te", "2e", 0.7213, 0.25, 0.8564], ["S", "2e", 0.8316, 0.25, 0.3676]], "relaxed_in": "r²SCAN", "starting_structure": "a calculated one from the Alexandria database"}, "ground_state": {"method": "r²SCAN", "program": "dft", "energy_above_hull_meV_per_atom": 106, "magnetic_order": "none"}, "notes_on_the_results": {"notes": ["The undoped crystal's own electrons and holes change the coefficient by 10 μV/K or more up to 10¹⁸ per cm³ at 600 K and up to 10¹⁹ at 900 K, and the second set's often at heavier doping and lower temperature too. Those values hang on the gap, and on giving electrons and holes the same relaxation time. r²SCAN usually makes a gap too narrow. HSE06 gives these bands a gap of 0.83 eV.", "The bands have a gap of 0.57 eV, against a gap of 0.59 eV without spin–orbit coupling.", "Within 0.3 eV of their top, the valence bands have maxima at a point near k = (0.32, 0, 0.15) (2 valleys), at a point near k = (0.38, 0.17, −0.33) (4 valleys, 0.13 eV lower), at a point near k = (0.48, 0.45, 0.04) (2 valleys, 0.17 eV lower) and at a point near k = (0.43, 0.35, −0.02) (4 valleys, 0.18 eV lower). Here k is in the reciprocal axes of the conventional cell. Valleys with a barrier of under 15 meV between them count as one. Where two bands cross, the interpolation can make the crossing look like a valley.", "The sums count the calculated bands' states within 1.2 eV of the band edges, with BoltzTraP2's limit on the Fermi function's argument (fd._FD_XMAX) set to 60. For the second set, our script finds the mean squared velocity at each energy in bins of 0.005 meV, on up to eight randomly shifted k-meshes.", "BoltzTraP2 interpolated the bands from 1,646 k-points that symmetry leaves distinct, and misses further points near the edges by about 5 meV. The crystal's lattice planes lie up to 8.4 Å apart, so each k-point near a band edge was put on a line of 16 across the zone, at right angles to those planes. As a check, the sums were repeated with lines of half as many, and with a Fourier series that is smoother from one line to the next, each time with other random shifts. That changes the given tables of Seebeck coefficients and conductivities by 3% or less, with a coefficient's size taken as at least 86 μV/K and at most 500.", "The remaining notes are on the crystal's structure and ground state.", "Without spin–orbit coupling, a narrow gap in r²SCAN of a compound of Sb, Te, Hg or Tl can be too wide as well as too narrow."]}, "run_times": {"this_property": ["r²SCAN+SOC single point with band energies, 4 runs (8 atoms, 105 k-points): from 15 s (bands at 45 k-points) to 48 s (bands at 262 k-points) on 16 vCPUs (AMD EPYC), summing to 2.1 min.", "r²SCAN+SOC single point with band energies, 5 runs (8 atoms, 105 k-points): from 2.4 min to 5.3 min (both of those: bands at 206 k-points) on 4 vCPUs (Intel Xeon), summing to 20 min.", "BoltzTraP2, band interpolation and Boltzmann transport, 2 runs (8 atoms, 9 bands): 1.9 min (1,646 irreducible k-points) and 1.9 min (1,314 irreducible k-points) on 16 vCPUs (AMD EPYC).", "BoltzTraP2, band interpolation and Boltzmann transport (8 atoms, 9 bands, 1,646 irreducible k-points): 59 s on 4 vCPUs (AMD EPYC).", "BoltzTraP2, band interpolation and search for valleys (8 atoms, 9 bands, 623 irreducible k-points): 26 s on 4 vCPUs (AMD EPYC).", "Together these used 3.0 vCPU-hours."]}}